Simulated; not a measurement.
{"formula": "Y6PdAl", "space_group": "I4/mmm", "property": "a calculation that gave no result", "of": {"calculation": "magnetocrystalline anisotropy", "settings": {"functional": "r2SCAN", "self-consistent": false}}, "method": {"name": "magnetocrystalline anisotropy, for the crystal as relaxed in r²SCAN", "program": "dft"}, "notes": ["The remaining notes are on the crystal's structure and ground state.", "r²SCAN can give a metal moments that are too large, or that the real one lacks, and can choose the wrong order."], "caution": "The crystal's structure or ground state is in some doubt; see the notes after the results.", "structure": {"cell": {"a": 5.045, "c": 17.828}, "sites": [["Y", "4e", 0, 0, 0.2561], ["Y", "8g", 0, 0.5, 0.1001], ["Pd", "2a", 0, 0, 0], ["Al", "2b", 0, 0, 0.5]], "relaxed_in": "r²SCAN", "starting_structure": "a calculated one from the Alexandria database"}, "ground_state": {"method": "r²SCAN", "program": "dft", "energy_above_hull_meV_per_atom": 98, "magnetic_order": "antiferromagnetic"}, "notes_on_the_results": {"notes": ["The anisotropy is not settled, since the spins' response to spin–orbit coupling could not be solved.", "The remaining notes are on the crystal's structure and ground state.", "In its magnetic order, a distortion strains the crystal by up to 0.6%, which is averaged out in the structure that is given."]}, "run_times": {"this_calculation": ["r²SCAN single point with force-theorem magnetic anisotropy, stopped by an error, 2 runs (16 atoms, 162 k-points, spin-polarised): 2.5 to 3.0 min each on 16 vCPUs (AMD EPYC)."]}}